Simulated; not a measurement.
{"formula": "CaLa2Zn4Si4", "space_group": "Immm", "property": "orbital make-up of the electronic states", "method": {"name": "r²SCAN, with Löwdin's projections of the states", "program": "our DFT code", "known_error": "In our tests on 61 crystals, our DFT code and VASP agreed within 0.05 eV on a centre and 1 point on a share nine times in ten, but another choice of orbitals often changes a share by 10 to 60% of itself, and typically moves a centre by 0.1 eV, or by 0.3 for an early metal's d and 0.7 for a metal's p."}, "notes": ["Our DFT code projects the states on free atoms' orbitals, made orthogonal by Löwdin's method, and our own script averages over energy, so counts and shares are approximate.", "A shell's centre is the mean energy of the middle 80% of its filled states, over all its element's atoms, and its marks are the means around their 10% and 90% points. Its count includes its share of the bonds, so a formally empty shell has one too.", "In our tests against measurement (in arXiv:1505.05245 and arXiv:2007.11150), r²SCAN put the d states of Zn and Cd 1.6 to 3.2 eV too high.", "Energies are from the Fermi level, and states are counted down to −12 eV, or −17 for La 5d, Zn 3d and Si 3p. A shell may have gaps between its marks, so its centre is a mean and needn't be a level. Weight in a distant band can pull a mark far out, and the centre too.", "Densities of states are of both spins, and are converged to about 5%, except beside narrow peaks and in dips. Those at the Fermi level are averaged over about 0.1 eV, so beside a steep edge they take in its tail.", "The rest of the states lies in shells that aren't named, such as most elements' outer s, or in no orbital, as between the atoms. Most metals' empty p shells aren't projected on, so their neighbours' counts and shares take in part of that weight.", "The empty d shell of Ca is projected on for the shares, and not for the counts.", "The d shells of Ca and La are wide enough to take in part of the neighbours' states, so their weight in the filled states and at the Fermi level can be too high.", "The f shell of La is empty in the free atom, so its count is mixed in from other states, and its weight in the filled states and at the Fermi level depends much on the projection."], "structure": {"cell": {"a": 4.216, "b": 4.306, "c": 24.495}, "sites": [["Ca", "2a", 0, 0, 0], ["La", "4j", 0.5, 0, 0.1459], ["Zn", "4i", 0, 0, 0.2502], ["Zn", "4j", 0.5, 0, 0.4067], ["Si", "4i", 0, 0, 0.452], ["Si", "4j", 0.5, 0, 0.3076]], "relaxed_in": "r²SCAN", "starting_structure": "a calculated one from the Open Quantum Materials Database"}, "values": {"filled_shells": {"La 5d": {"electrons_per_atom": 2.6, "centre_eV": -2.53, "lower_mark_eV": -7.6, "upper_mark_eV": -0.2}, "La 4f": {"electrons_per_atom": 0.2, "centre_eV": -1.95, "lower_mark_eV": -5.8, "upper_mark_eV": -0.2}, "Zn 3d": {"electrons_per_atom": 9.9, "centre_eV": -7.86, "lower_mark_eV": -8.3, "upper_mark_eV": -7.4}, "Si 3p": {"electrons_per_atom": 3.6, "centre_eV": -2.95, "lower_mark_eV": -6.5, "upper_mark_eV": -1.0}}, "states_at_the_fermi_level_per_eV_per_atom": 0.42, "mean_states_per_eV_per_atom_in_ranges_from_the_fermi_level": {"−1.5 to 0 eV": 0.37, "−0.3 to 0 eV": 0.45, "0 to 0.3 eV": 0.32, "0 to 1.5 eV": 0.39}, "shares_at_the_fermi_level_percent": {"La 5d": 50, "Si 3p": 17, "Ca 3d": 9, "La 4f": 3, "Zn 3d": 1, "the rest": 20}, "states_at_the_fermi_level_per_eV_per_atom_of_its_element": {"Ca 3d": 0.42, "La 5d": 1.14, "La 4f": 0.071, "Zn 3d": 0.013, "Si 3p": 0.19}}, "ground_state": {"method": "r²SCAN", "program": "our DFT code", "energy_above_hull_meV_per_atom": 19, "magnetic_order": "none"}, "notes_on_the_results": {"notes": ["Within 1.5 eV of the Fermi level the density of states, per eV and atom and averaged over about 0.1 eV, is highest (0.74) at the upper end of that range. Within 1.5 eV of the Fermi level it is lowest (0.22) at +0.35 eV."]}, "run_times": {"this_property": ["Our DFT code, r²SCAN single point with density of states, 2 runs (11 atoms, 9×9×9 k-mesh, 16×16×16 k-mesh for the density of states): 53 to 57 s each on 16 vCPUs (AMD EPYC).", "Of these, the runs added for the analysis of the shells (methods run: r²SCAN) used 15 vCPU-minutes.", "Of these, the runs added for the analysis of the Fermi level (methods run: r²SCAN) used 14 vCPU-minutes.", "A calculation may also rest on runs that weren't added for it."]}}